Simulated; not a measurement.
{"formula": "NpPS4", "space_group": "I4_1/acd", "property": "magnetic ordering temperature, exchange couplings and magnons", "method": {"name": "r²SCAN linear response, with a classical Monte Carlo", "program": "The DFT code and UppASD 6.0.2", "known_error": "Our tests had too few crystals with such spins to give its error."}, "notes": ["These values belong to the calculated collinear order, which may well not be the real one, and another order would have others.", "The spins are turned slightly, with all the electrons free to relax, and the energy is mapped on E = −Σ J e·e over pairs of unit vectors, so a positive J favours parallel spins.", "The response is on a k-mesh of 16 points, with 492 empty bands and a smearing of 0.05 eV.", "The Curie–Weiss temperature is much rougher than an ordering temperature, and can have the wrong sign where couplings compete.", "With the same couplings, quantum spins S would have mean-field and Curie–Weiss temperatures (S + 1)/S times as large as these classical ones.", "An element's sites are numbered as they come in the structure.", "The remaining notes are on the crystal's structure and ground state.", "A partly filled 5f shell has several states in r²SCAN, and a calculation can end in one that is up to 0.1 eV per atom above the lowest, with another gap and another ranking of the magnetic orders.", "The ground state's moments on neptunium are the spins alone, without the orbital moments that spin–orbit coupling brings. The real moments on neptunium, and their order, may be quite different, or they may vanish.", "r²SCAN puts the filled 5f levels of neptunium too high and the empty ones too low, so the real gap may be much wider than r²SCAN's.", "With spin–orbit coupling a gap in r²SCAN is usually too narrow, so it needn't be nearer the real one than the gap without.", "r²SCAN can choose the wrong magnetic order, or give one to a crystal that really has none."], "caution": "Some of these results are doubtful; see the notes after them.", "structure": {"origin_choice": 2, "cell": {"a": 10.973, "c": 19.308}, "sites": [["Np", "8a", 0, 0.25, 0.375], ["Np", "8b", 0, 0.25, 0.125], ["P", "16e", 0.0369, 0, 0.25], ["S", "32g", 0.0666, 0.0026, 0.8376], ["S", "32g", 0.0922, 0.6146, 0.9976]], "relaxed_in": "r²SCAN", "starting_structure": "a measured one from the Crystallography Open Database"}, "values": {"neel_temperature_K": null}, "ground_state": {"method": "r²SCAN", "program": "dft", "energy_above_hull_meV_per_atom": 0, "magnetic_order": "antiferromagnetic"}, "notes_on_the_results": {"notes": ["Because of the f moments of Np, none of the figures below is given as a value.", "In this calculation it is an insulator. Its spins are Np1 4.00 and Np2 3.99 μB, with what they induce around them. Spin–orbit coupling is left out, and the functional describes the f moments of Np badly, so what follows may be far from the truth.", "The chief couplings in meV, each with the first atom's number of such neighbours and how their spins lie: Np1–Np2 +1.53 (2 at 4.83 Å, half opposed), +0.36 to +0.51 (4 at 5.49 Å, half opposed); Np1–Np1 −0.34 (4 at 7.31 Å, parallel), +0.02 (4 at 7.31 Å, opposed); Np2–Np2 −0.50 (4 at 7.31 Å, opposed), +0.02 (4 at 7.31 Å, parallel).", "All of one atom's couplings add up to: Np1 −1.21, Np2 +2.30 meV. In such a sum each counts as positive where it favours this order. The model fades them out between 7 and 14 Å, and each sum is of the faded ones, though the chief couplings are given whole. Pairs that the crystal's symmetry relates have different couplings in this order, which no Heisenberg model on a rigid lattice would give. One cause may be that the order strains the cell, so that the pairs' lengths differ from those listed by up to 0.04 Å. The couplings are therefore averaged, and then add up to: Np1 −1.47, Np2 +2.05 meV. In the model, parallel spins lie 1.5 meV per spin below this order, with the structure held.", "Cooled in UppASD, the model ends in another collinear order, 1.5 meV per spin below this order. That gain is 91.3% of the cooled state's energy. In that state the Np1–Np2 pairs at 4.83 Å that are opposed in this order have a mean cosine of +1.00, and the Np2–Np2 pairs at 7.31 Å that are opposed in this order have a mean cosine of +1.00. That is for the averaged couplings. With those that were calculated, a small turn lowers this order's energy markedly, so a canted state or another order may lie lower.", "In a classical Monte Carlo (UppASD) the cooled state orders at 4.1 K, against 13 K in mean field. That state isn't the collinear order that was calculated. Couplings from small turns may not hold so far from the calculated order, so they suggest only that turning some spins would lower it. The Curie–Weiss temperature is +13 K for these classical spins.", "In our tests this response put near neighbours' couplings up to about 4 meV too far in favour of the order that it started from. With couplings as weak as these, that can decide whether the order is stable, and raise its temperature and its magnons' energies and speeds.", "The remaining notes are on the crystal's structure and ground state.", "In its magnetic order, a distortion shifts atoms by up to 0.04 Å, which is averaged out in the structure that is given.", "The ground state's band edges weren't searched for again with spin–orbit coupling, so its gap with that may be too wide."]}, "run_times": {"this_property": ["r²SCAN single point (48 atoms, 16 k-points, spin-polarised, light settings): 2.3 min on 16 vCPUs (AMD EPYC).", "r²SCAN single point with exchange couplings (48 atoms, 16 k-points, spin-polarised): 12 min on 32 vCPUs (Intel Xeon).", "UppASD, classical Heisenberg Monte Carlo temperature scan with the model's ground state (8 spins and 320 couplings per cell, supercells of some thousands of spins): 33 s on 16 vCPUs (AMD EPYC).", "Together these used 7.1 vCPU-hours."]}}